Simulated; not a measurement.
{"film": "amorphous In–Ga–Zn oxide (In:Ga:Zn = 3:2:1)", "defect": "an oxygen vacancy", "method": "Plane-wave PAW DFT in VASP 6.6.1, with the potentials In_d, Ga_d_GW, Zn, O and H, at 450 eV, in a periodic amorphous cell of about 72 metal atoms, made self-consistent at the one k-point (¼, ¼, ¼). Each run begins with a rough one in PBEsol, which in a charged cell gives a BRMIX warning, as it starts from neutral atoms. Every run is a single point at a structure that r²SCAN relaxed in our DFT code, in a cell that a learned potential had quenched. A defect's structure is a minimum from a search about one site. It needn't be the lowest there, nor its charge the stable one. The cell has one defect for about 100 O, and a uniform background cancels any charge. Its O are matched to the perfect film's by the least movement, which also names any vacant site, and a distance from the defect is from the nearest of that site and its H. r²SCAN and LAK are meta-GGAs, and HSE06 is a screened hybrid. A quadrupole coupling, as NMR sees it, is C_Q = eQV_zz/h, where V_zz is the largest principal value in size of the electric field gradient at the nucleus, with the atoms at rest and no spin. η is that tensor's asymmetry, from 0 to 1, and near 1 the sign of C_Q means little. Q is 2.85783 for ²H, −25.58 for ¹⁷O, 772 for ¹¹⁵In, 107 for ⁷¹Ga and 122 for ⁶⁷Zn, in mb (Pyykkö, Mol. Phys. 116, 1328, 2018), the last good to 8%. The cores are frozen, so their polarisation is left out. The atoms described are any H, any hydroxyl's O, the nearest metal to any H on metal and, where electrons are trapped, the nearby metal or pair of metals whose spheres gain most s electrons in r²SCAN. Beside an H, those must also match the metals that hold the electrons in our DFT code. If that leaves no O or no metal, the most changed one is added, which is that within 4 Å whose 1s level the defect moves most, up or down. In, Ga and Zn count as bonded to O within 2.65, 2.35 and 2.5 Å, and to H within 2.45, 2.2 and 2.25, and H to O within 1.3.", "film's_making": "The film is modelled by 8 cubic, periodic and stoichiometric cells of 174 atoms, with no surface and no hydrogen of their own. A learned potential cooled each from a melt, at 10 K/ps from 1,900 to 700 K, at no pressure. r²SCAN relaxed the cells to zero pressure, though a cube keeps a shear stress of about 1 GPa, and aged them: it put a vacancy (neutral, and +2) or a proton at each O, or a hydride beside each metal atom, relaxed, undid that and relaxed again, and kept any form that was over 0.04 eV lower with no O–O or metal–metal bond. A wider search can still find lower ones. A sputtered or ALD film isn't made so, and its structure may differ.", "known_errors": "Against PySCF's r²SCAN with all electrons in 11 small molecules, the gradients at In, Ga and Zn were on average 10 to 12% too small with the usual potentials, and 2 to 4% with semicore ones, which free the next s and p shells. With either they were about 4% too small at O, and 3% too large at H. In four cells of amorphous InGaZnO₄, semicore potentials raised In's by 10%, Ga's by 9% and Zn's by 4%. No value here is corrected for that. In five defects' cells with the usual potentials, a cutoff of 600 eV or four k-points moved an element's in r²SCAN by under 1% on average. No larger cell was tried, and no second code has repeated a film.", "lab_check": "Against seven measured couplings of Zn, Ga and O in crystalline oxides and hydroxides, r²SCAN's median miss was 20%, which misses our bar of 15%, LAK's 20% and HSE06's 18%. r²SCAN's were 20 to 26% too small at three Ga, 43% at the one Zn, and up to 17% too large at three O. With semicore potentials, which we tried afterwards, its median miss was 18%. We found none at In or H, or in a film.", "series": "Quadrupole couplings: oxygen vacancies in amorphous In–Ga–Zn oxide (In:Ga:Zn = 3:2:1)", "cell": {"name": "cell 6, site 150", "atoms_with_no_defect": "In36 Ga24 Zn12 O102", "side_Å": 13.09, "film's_density_g/cm³": 6.15}, "charge": "+2", "metals_about_the_vacant_site_in_the_perfect_film": "InGaZn", "atoms_within_4_Å_of_the_defect_or_described_below,_by_their_numbers_in_this_cell,_xyz_in_Å": "the vacant site: 0.00 0.00 0.00; O 94: 0.21 2.02 -0.09; Ga 59: -0.81 1.19 -1.50; Zn 64: 1.48 -1.37 -0.58; In 5: 0.82 1.18 1.67; O 86: 1.94 -0.45 1.12; O 106: -1.37 -1.91 0.08; O 153: -1.75 -0.27 -2.04; O 171: -2.71 0.84 0.92; O 128: 0.65 1.40 -2.58; O 115: -0.68 0.51 2.97; Ga 44: -2.80 -1.02 0.91; Ga 46: -1.59 -2.14 -1.99; O 141: 0.27 -2.42 -2.29; O 93: 3.08 -0.53 -1.30; O 162: -2.02 2.57 -1.43; O 124: 1.77 -3.18 0.01; In 7: 2.18 2.46 -1.56; Zn 66: 1.92 -1.84 2.64; In 19: -0.50 -3.52 1.25; O 117: 0.07 -2.42 2.89; Ga 47: -2.25 1.50 2.63; In 11: -1.18 3.69 0.29", "nuclei": [{"nucleus": "¹⁷O of atom 94", "is": "the most changed O within 4 Å", "neighbours_(and_how_many_O_each_metal_has)": "Ga at 1.93 Å (4 O), In at 2.04 Å (4 O), In at 2.20 Å (5 O), In at 2.50 Å (5 O)", "from_the_defect_Å": 2.03, "in_the_perfect_film": "In at 2.06 Å (5 O), In at 2.07 Å (6 O), In at 2.13 Å (5 O)", "moved_from_there_Å": 0.83, "in_the_perfect_film_in_r²SCAN": {"C_Q_MHz": 5.51, "η": 0.2}, "C_Q_MHz": {"r²SCAN": 2.46, "LAK": 2.35, "HSE06": 2.52}, "η": {"r²SCAN": 0.5, "LAK": 0.45, "HSE06": 0.56}}, {"nucleus": "⁷¹Ga of atom 59", "is": "the most changed metal within 4 Å", "neighbours": "O at 1.82, 1.83, 1.84 and 1.93 Å; nearest metal In at 3.10 Å", "from_the_defect_Å": 2.08, "in_the_perfect_film": "O at 1.82, 1.85, 1.86 and 1.88 Å; nearest metal Zn at 3.25 Å", "moved_from_there_Å": 0.31, "in_the_perfect_film_in_r²SCAN": {"C_Q_MHz": 15.1, "η": 0.95}, "C_Q_MHz": {"r²SCAN": 28.6, "LAK": 28.7, "HSE06": 29.7}, "η": {"r²SCAN": 0.07, "LAK": 0.07, "HSE06": 0.07}}], "other_atoms_within_4_Å": {"columns": "the atom (and its neighbours), its distance from the defect in Å, C_Q in MHz in the perfect film in r²SCAN, the same here in r²SCAN, LAK and HSE06, and η here in r²SCAN", "rows": ["Zn 64 (4 O) 2.10 29.8 23.6 24.2 24.0 0.87", "In 5 (4 O, was 5 O) 2.21 196 181 -179 193 1.00", "O 86 (In2Zn2, was In3Zn2) 2.28 -1.28 1.92 1.84 1.97 0.84", "O 106 (InGa2, was In2Ga2) 2.35 3.87 3.85 3.58 4.06 0.63", "O 153 (InGa2) 2.71 5.60 6.33 5.94 6.57 0.58", "O 171 (InGa2) 2.98 5.21 4.41 4.11 4.63 0.80", "O 128 (In2Ga) 3.00 5.03 4.96 4.54 5.26 0.57", "O 115 (In2Ga2) 3.09 2.38 2.39 2.23 2.49 0.59", "Ga 44 (4 O) 3.11 -21.2 16.9 17.0 17.5 0.64", "Ga 46 (5 O) 3.32 -24.1 -23.0 -23.4 -23.8 0.30", "O 141 (InGa2Zn, was InGa2) 3.34 4.90 2.25 2.08 2.37 0.87", "O 93 (InGaZn) 3.38 3.79 4.92 4.65 5.10 0.63", "O 162 (In3Ga) 3.57 2.72 2.46 2.33 2.56 0.39", "O 124 (In3Zn) 3.64 3.32 2.49 2.32 2.63 0.72", "In 7 (5 O) 3.64 -90 -216 -213 -227 0.83", "Zn 66 (4 O) 3.75 -21.5 -16.7 -17.0 -17.5 0.29", "In 19 (6 O) 3.77 279 277 275 290 0.94", "O 117 (InGaZn) 3.77 5.34 5.15 4.80 5.35 0.77", "Ga 47 (4 O) 3.77 -17.8 -17.9 -18.0 -18.6 0.25", "In 11 (5 O, was 6 O) 3.88 -254 -115 -116 -119 0.84"]}, "run_times": ["r²SCAN ground state, with core levels and field gradients, in VASP, 2 runs (173 to 174 atoms): 539 to 574 s each on 16 vCPUs (Intel Xeon).", "LAK ground state, with core levels and field gradients, in VASP (173 atoms): 640 s on 16 vCPUs (AMD EPYC).", "HSE06 ground state, with core levels and field gradients, in VASP (173 atoms): 3,820 s on 16 vCPUs (AMD EPYC)."]}